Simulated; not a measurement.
{"formula": "HgCdO2", "space_group": "C2/m", "property": "point defect", "of": {"defect": "In on Cd's site"}, "method": {"name": "DD-RSH-CAM supercell at one k-point, with the atoms relaxed from where r²SCAN left them after a search in PBEsol, and corrected for its size, with r²SCAN's changes of energy in a larger supercell of 128 atoms", "program": "VASP 6.6.1, with our DFT code for the band gap and the permittivities, and pydefect 0.10.1 for the correction", "known_error": "Seventeen donors' levels were 0.19 eV from measured ones on average, but the six deeper than 0.1 eV were 0.4 off and the worst 1.7; those tests had no larger supercell and no relaxation in the hybrid."}, "notes": ["Charges from +1 to −1 were calculated, in a supercell of 64 atoms whose images lie 10.5 Å apart. There, at one mean-value k-point, away from Γ, VASP relaxed twelve defect structures with PBEsol, and then, with r²SCAN, the best at each charge that the defect held. A relaxation stops, often at its first step in the second functional, once it is predicted to gain under 4 meV more in the first or 8 meV in the second, and that gain is counted. One that runs out of steps may have up to 50 meV left. The size correction (after Kumagai and Oba) uses a static permittivity of 7.7 to 10.9 by axis.", "Only the nearest neighbours are listed, so longer bonds may be left out.", "The remaining notes are on the crystal's structure and ground state.", "The gap of an oxide of Zn, Cd, In or tetravalent Sn in r²SCAN is often half the real one."], "caution": "Some of these results are doubtful; see the notes after them.", "structure": {"cell": {"a": 6.036, "b": 3.473, "c": 6.241, "beta": 99.71}, "sites": [["Hg", "2a", 0, 0, 0], ["Cd", "2d", 0, 0.5, 0.5], ["O", "4i", 0.1336, 0, 0.3123]], "relaxed_in": "r²SCAN", "starting_structure": "a calculated one from the Materials Project"}, "values": {"host_band_gap_eV": 2.87, "stable_charges": [1, 0], "transition_levels": [{"charges": "+1/0", "above_valence_band_eV": 2.8, "below_conduction_band_eV": 0.07, "kind": "shallow donor"}]}, "ground_state": {"method": "r²SCAN", "program": "our DFT code", "energy_above_hull_meV_per_atom": 0, "magnetic_order": "none"}, "notes_on_the_results": {"notes": ["The perfect crystal gains by a distortion that a defect or a carrier set off in another calculation, so it is probably unstable at 0 K, and these numbers are for the undistorted form.", "VASP then relaxed the perfect cell and two of the defect's structures in DD-RSH-CAM, on the same lattice. The perfect cell's atoms moved by up to 0.01 Å, which gained 0.07 eV, and the defect's structures were given the same moves beforehand. The valence-band top is the perfect cell's highest level, moved by r²SCAN's step from its k-point to the true top. The gap of 2.87 eV is DD-RSH-CAM's by our DFT code on r²SCAN's structure, plus the 0.05 eV by which relaxing widened it at the cell's k-point. These values leave out spin–orbit coupling, which widens the ground state's gap by 0.04 eV. DD-RSH-CAM's share of exact exchange falls from 100% at short range to 19% at long range, which is the inverse of the crystal's electronic permittivity, and is half way between at 0.4 Å.", "With r²SCAN, VASP also relaxed the states that are stable or nearly so in a larger supercell, of 128 atoms whose images lie 13.9 Å apart, and corrected them likewise. That changed their energies by +0.01 eV at +1. DD-RSH-CAM wasn't run in that cell, and its energies at those charges are given the same changes.", "As the Fermi level rises through the gap, the defect's charge goes from +1 to 0. (+1/0) is shallow: no deeper state of its electron was found, and a hydrogen-like model with a calculated band mass of 0.38 free-electron masses binds it by roughly 0.069 eV. No negative state was found to be stable in the gap.", "Counting from the valence-band top, the study from r²SCAN's energies, in HSE06's gap of 1.9 eV, has (+1/0) shallow, about 0.069 eV from the conduction-band bottom by a hydrogen-like model.", "At a charge of +1, it has 6 O at 2.18 Å, where Cd had 6 O at 2.32 Å.", "In DD-RSH-CAM some of the charge is in a band at a charge of 0, so that state is left out.", "The defect's own relaxation in DD-RSH-CAM gained 0.01 eV at +1.", "At a charge of −1 the extra electrons spread widely from each of the search's usual starting structures that settled in PBEsol, whose conduction band lies too low. So three distorted starting structures were relaxed again at a k-point where that band lies 1.05 eV higher. None gave a settled structure with those electrons localised in the gap. A DX centre isn't ruled out.", "These further numbers aren't settled. A state at a charge of 0 isn't counted, since some of the charge is in a band. If it is counted, then by DD-RSH-CAM's own states, at +1 and 0, (+1/0) lies 0.09 eV below the conduction-band bottom. The energy of so spread an electron depends on the cell. At its one k-point, the perfect crystal's lowest empty level lies 0.56 eV above the conduction-band bottom, and the electron gains up to 0.34 eV by exchange with itself.", "A shallow level's depth isn't the hybrid's own, since the model takes its mass and permittivity from the study in r²SCAN. In our tests on nine oxides of Zn, Cd or main-group metals, DD-RSH-CAM's gap was always wider than the measured one, by 0.7 eV on average. So this gap may be too wide, and levels may lie nearer one edge or both than is given."]}, "run_times": {"this_property": ["Our DFT code, r²SCAN DFPT permittivity and Born charges with their ground state (4 atoms, 324 k-points, further k-points of its own for the field's response): 33 s on 16 vCPUs (Intel Xeon).", "Our DFT code, RPA@r²SCAN dielectric matrix at one q-point with its ground state (4 atoms, 9 k-points, 579 empty bands, 150 eV screening cutoff): 7 s on 4 vCPUs (AMD EPYC).", "Our DFT code, DD-RSH-CAM single point (4 atoms, 256 k-points): 39 s on 16 vCPUs (AMD EPYC).", "Our DFT code, r²SCAN single point (4 atoms, 147 k-points): 7 s on 4 vCPUs (AMD EPYC).", "Our DFT code, HSE06 single point (4 atoms, 256 k-points): 23 s on 16 vCPUs (AMD EPYC).", "Our DFT code, r²SCAN single point with band energies (4 atoms, 288 k-points, bands at 4 k-points): 6 s on 4 vCPUs (AMD EPYC).", "Our DFT code, r²SCAN DFPT Γ-point phonons, permittivity and Born charges with their ground state (4 atoms, 324 k-points, further k-points of its own for the field's response): 33 s on 16 vCPUs (Intel Xeon).", "pydefect, finite-size charge corrections, 13 runs: 2 to 3 s each on 4 vCPUs, summing to 36 s.", "Its runs, timed or not, include those on the perfect crystal, and the semilocal search for the defect's structures."]}}